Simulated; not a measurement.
{"formula": "Mn2Fe3Ge", "space_group": "I4_1/amd", "property": "electric field gradients and quadrupole couplings", "method": {"name": "r²SCAN", "program": "dft", "known_error": "In our tests on 74 crystals, none a known magnet or with a U, 83 quadrupole couplings lay typically 10% from the measured ones, but small ones can be far off, and in four salts with nearly degenerate d orbitals Fe's Mössbauer splittings were mostly 1.6 to 3 times too large."}, "notes": ["The gradients are for atoms at rest. Vzz is the tensor's principal value of largest size. A coupling is the size of eQVzz/h, for the isotope's tabulated quadrupole moment Q (Stone, IAEA, INDC(NDS)-0833, 2021). A site's number counts its element's sites in the structure's order.", "The gradients are those of the magnetic state, whose order, uneven filling of the orbitals or slight distortion can give a site a gradient or an asymmetry that the structure's symmetry forbids. Where it makes a site's atoms differ, the largest is given. An NQR line leaves out the hyperfine field of that order, which would split it.", "The remaining notes are on the crystal's structure and ground state.", "r²SCAN puts the magnetic metals Cr, Fe and Co too low in energy beside many of their compounds, so one that has been made can seem unstable, most of all where that element is among its competing phases.", "r²SCAN can give a metal moments that are too large, or that the real one lacks, and can choose the wrong order.", "r²SCAN's large moments on Mn made several metals' volumes over 5% too large in our tests."], "caution": "Some of these results are doubtful; see the notes after them.", "values": {"sites": {"Mn": {"Vzz_1e21_V_per_m2": -2.72, "asymmetry": 0.09, "Vzz_axis": "at right angles to c", "isotope": "55Mn", "quadrupole_coupling_size_MHz": 21.7, "highest_NQR_line_MHz": 6.5}, "Fe1": {"Vzz_1e21_V_per_m2": -9.14, "asymmetry": 0.0}, "Fe2": {"Vzz_1e21_V_per_m2": 3.19, "asymmetry": 0.95}, "Ge": {"Vzz_1e21_V_per_m2": 0.58, "asymmetry": 0.0, "isotope": "73Ge", "quadrupole_coupling_size_MHz": 2.76, "highest_NQR_line_MHz": 0.459}}}, "structure": {"origin_choice": 2, "cell": {"a": 3.636, "c": 22.447}, "sites": [["Mn", "8e", 0, 0.25, 0.209], ["Fe", "4a", 0, 0.75, 0.125], ["Fe", "8e", 0, 0.25, 0.0432], ["Ge", "4b", 0, 0.25, 0.375]], "relaxed_in": "r²SCAN", "starting_structure": "a calculated one from the Alexandria database"}, "ground_state": {"method": "r²SCAN", "program": "dft", "energy_above_hull_meV_per_atom": 85, "magnetic_order": "antiferromagnetic"}, "notes_on_the_results": {"notes": ["Among the atoms of Mn, Vzz lies along 2 different directions.", "By Löwdin's projections, Mn's d orbitals hold 5.75 electrons, and dxy + dx²−y² − (dxz + dyz)/2 − dz² is −0.06, with z along the axis of Vzz. These counts move charge from anions to cations, so they compare only between sites with like neighbours, and to about 0.03 electron. A positive imbalance makes Vzz more positive, but uneven p orbitals, which aren't counted, often outweigh it.", "At Fe1, Fe2 and Ge, a coarser mesh of k-points may change the gradient by up to a quarter, or by 0.04 × 10²¹ V/m² where it is small.", "Where the asymmetry is near 1, Vzz's sign and axis say little.", "The remaining notes are on the crystal's structure and ground state.", "The crystal's relaxation moved far from the starting structure."]}, "run_times": {"this_property": ["r²SCAN single point with electric field gradients, 2 runs (12 atoms, spin-polarised): 51 s (675 k-points) and 1.7 min (1,323 k-points) on 16 vCPUs (AMD EPYC).", "r²SCAN single point (12 atoms, 675 k-points, spin-polarised): 52 s on 16 vCPUs (AMD EPYC).", "Together these used 54 vCPU-minutes."]}}